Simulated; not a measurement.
{"formula": "Tl2TeF", "space_group": "C2/m", "property": "relaxed structure and formation energy", "method": {"name": "r²SCAN+rVV10", "program": "our DFT code", "known_error": "On layered crystals in our tests, it missed measured formation enthalpies by 0.08 eV per atom and volumes by 1.9% on average. Its competing phases and elements may have used any of our builds. Put on one zero, their energies agreed within 0.13 meV per atom in nine of ten, but about one magnetic run in fifty ended in another state."}, "notes": ["The values with spin–orbit coupling rest on a further run, with no atom moved. All the others leave it out. In our tests on six compounds, our DFT code and VASP differed by 0.01 eV per atom on average in the coupling's effect on the formation energy.", "The hull is built from a list of measured and predicted phases of these elements, in the same method. Most of those were relaxed by a learned potential and then loosely by DFT, which in a few left the potential's cell as it was.", "Without spin–orbit coupling, which lowers free atoms of Tl, Pb, Bi and Po, the cohesive energy is too high.", "A label such as Tl1 counts that element's sites, in the structure's order.", "The formation energy is relative to hcp Tl, trigonal Te and F₂ molecules.", "Our list of phases has no other structure of this formula, so none was compared.", "Without spin–orbit coupling, a narrow gap in r²SCAN+rVV10 of a compound of Sb, Te, Hg or Tl can be too wide as well as too narrow.", "With spin–orbit coupling a gap in r²SCAN+rVV10 is usually too narrow, so it needn't be nearer the real one than the gap without."], "values": {"formation_energy_eV_per_atom": -1.023, "energy_above_hull_meV_per_atom": 59, "cohesive_energy_eV_per_atom": 3.05, "band_gap_eV": 1.17, "gap_is_direct": false, "least_direct_gap_eV": 1.5, "density_g_per_cm3": 7.98, "volume_Å3_per_atom": 28.89, "magnetic_order": "none", "formation_energy_with_spin_orbit_eV_per_atom": -0.951, "band_gap_with_spin_orbit_eV": 1.02, "least_direct_gap_with_spin_orbit_eV": 1.26, "dimensions_of_bonding": 2, "is_polar": false, "nearest_neighbours_Å": {"Tl–F": 2.45, "Te–Te": 2.8}, "neighbours": {"Tl1": "1 F at 2.56 Å and 2 Te at 3.30 Å [distorted TlFTe₂ trigonal pyramid; 2 more Te at 3.75 Å]", "Tl2": "3 F (1 at 2.45 and 2 at 2.63 Å), 2 Te at 3.59 Å and 1 Tl at 3.60 Å [1 more F at 3.26 Å]", "Te": "1 Te at 2.80 Å and 4 Tl (2 at 3.30 and 2 at 3.59 Å)", "F": "4 Tl (1 at 2.45, 1 at 2.56 and 2 at 2.63 Å)"}, "shortest_distances_of_other_pairs_Å": {"Tl–Tl": 3.5}, "lowest_mixture_of_other_formulas": [{"formula": "TlF", "space_group": "Pbcm", "share_of_atoms": 0.5, "formation_energy_eV_per_atom": -1.889, "structure_is_from": "the Materials Project"}, {"formula": "TlTe", "space_group": "I4/mcm", "share_of_atoms": 0.5, "formation_energy_eV_per_atom": -0.276, "structure_is_from": "the Materials Project"}], "energy_above_that_mixture_meV_per_atom": 59}, "structure": {"cell": {"a": 16.373, "b": 4.95, "c": 5.705, "beta": 91.12}, "sites": [["Tl", "4i", 0.078, 0, 0.2137], ["Tl", "4i", 0.2283, 0, 0.7612], ["Te", "4i", 0.4208, 0, 0.4038], ["F", "4i", 0.2296, 0, 0.3319]], "relaxed_in": "r²SCAN+rVV10", "before_relaxation": {"source": "a calculated one from the Alexandria database", "space_group": "P-1", "cell": {"a": 4.849, "b": 6.067, "c": 9.203, "alpha": 85.89, "beta": 75.83, "gamma": 84.36}, "sites": [["Tl", "2i", 0.1346, 0.2165, 0.3449], ["Tl", "2i", 0.1942, 0.7353, 0.0722], ["Te", "2i", 0.423, 0.4042, 0.6457], ["F", "2i", 0.2539, 0.3194, 0.0535]]}}, "notes_on_the_results": {"notes": ["DFT reaches this structure both by itself and after a learned potential has taken the relaxation's first steps. No distortion of lower symmetry was looked for, except any that an order of spins or orbitals brings, so the crystal may be unstable against one.", "The crystal's relaxation began in space group P-1 with 8 atoms in the primitive cell, and ended within 0.03 Å of the higher symmetry of space group C2/m.", "Through its 2 Te and 1 F, Tl1 shares a face with 1 Tl, and corners with 6 Tl (Tl–F/Te–Tl 97 to 133°). Through its 2 Te and 3 F, Tl2 shares a face with 1 Tl, edges with 4 Tl, and corners with 4 Tl (Tl–F/Te–Tl 102 to 133°).", "The strongest bonds, judged by their lengths, form layers, and the shortest contact between those is Tl–F at 3.26 Å.", "No moments survive from a start with parallel spins.", "The band gap is indirect, from a point near k = (0.04, 0.26, 0.5) to a point near k = (0.18, 0, −0.22). The least direct gap lies at a point near k = (0.88, 0, −0.44). Here k is in the reciprocal axes of the conventional cell."]}, "run_times": {"relaxation_and_ground_state": ["The learned potential PET-MAD, first guess at the structure, which DFT may not use (8 atoms): 10 s on 4 vCPUs (Intel Xeon).", "Our DFT code, r²SCAN+rVV10 single point, 3 runs (8 atoms): from 10 s (30 k-points) to 43 s (40 k-points, spin-polarised) on 4 vCPUs (Intel Xeon), summing to 93 s.", "Our DFT code, r²SCAN+rVV10 relaxation, 5 runs (8 atoms): from 5 s (24 k-points, 7 steps) to 48 s (192 k-points, 8 steps) on 16 vCPUs (Intel Xeon), summing to 81 s.", "Our DFT code, r²SCAN+rVV10 single point with band energies, 2 runs (8 atoms, 36 k-points): 12 s (bands at 145 k-points) and 13 s (bands at 95 k-points) on 16 vCPUs (Intel Xeon).", "Our DFT code, r²SCAN+rVV10 single point with band energies, 2 runs (8 atoms, 36 k-points): 12 s (bands at 15 k-points) and 21 s (bands at 60 k-points) on 4 vCPUs (Intel Xeon).", "Our DFT code, r²SCAN+rVV10+SOC single point with band energies, 2 runs (8 atoms, 30 k-points): 8 s (bands at 14 k-points) and 10 s (with a search for the band edges over many further k-points) on 16 vCPUs (Intel Xeon).", "Together these used 42 vCPU-minutes."]}}